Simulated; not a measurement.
{"material": "amorphous Mg₀.₆Si₀.₄O₁.₀₂N₀.₂₅ on SiGe", "family": "amorphous insulators on silicon, germanium and other cubic channels", "design": {"channel": "SiGe", "host": "Mg", "guest": "Si", "share": 0.4, "nitrogen": 0.2}, "what": "one cell of amorphous Mg₀.₆Si₀.₄O₁.₀₂N₀.₂₅", "formula": "Mg33N14O56Si22", "method": "Quenched from the melt with the learned potential PET-MAD, which also gave the vibrations, and relaxed with its cell in r²SCAN (our DFT code). The gap with vibrations is from one snapshot, so its difference from the gap at rest is noisy. A gap is at Γ. It passes over one filled level for every 20 anions, and up to as many empty ones that are spread over fewer than ten atoms. The optical permittivity is from r²SCAN in VASP.", "check_against_measurements": {"summary": "This method failed its check, against internal photoemission from one group on 12 channels and photoemission from seven groups on silicon. Between channels, a change in the insulator's conduction edge over the channel's valence edge was 0.68 eV off (root mean square), where 0.5 was allowed and predicting no change gives 0.70. A change of insulator was 0.69 eV off for electrons, against 0.64, and 0.87 for holes, against 0.92. Without silica, both were about twice as far off as predicting no change. Against internal photoemission, the conduction edges of insulators other than silica lay 0.5 eV too low on silicon, on average, and 0.5 eV too high on germanium. Barriers for holes were 0.7 eV too high on average, and Al₂O₃'s and HfO₂'s on silicon 0.9 to 2.3 eV too high. Nine of the alloy channels weren't compared, SiGe among them. The channel's gap, which the barrier for electrons subtracts, is unchecked, as are the density, the permittivity and the bonds.", "properties": {}}, "caveats": ["By our own rule, a cell is partly crystallised if its cations' strongest Bragg peak is over half a perfect crystal's. Glassy ones have 0.15 to 0.4 of it, and some lie between.", "The hybrid's gaps of these glasses can miss those of real films by about 2 eV either way. Silica's is 9.9 eV against a measured 8.9 (Afanas'ev and Stesmans, 2000)."], "quench_ps": 13.8, "partly_crystallised": false, "density_g_cm3": 2.713, "optical_permittivity_zz": 2.791, "gap_ev": {"r2scan": 3.275, "hse06": 4.192, "dielectric_dependent_pbe0": 5.873, "dielectric_dependent_pbe0_with_vibrations": 5.617}, "cations": {"Mg": {"anions_around": 4.576, "median_bond_angstrom": 2.04}, "Si": {"anions_around": 4.0, "median_bond_angstrom": 1.657}}, "largest_force_left_ev_angstrom": 0.015, "structure_from_learned_potential": {"lattice_angstrom": [[11.575, 0.0, 0.0], [0.0, 11.575, 0.0], [0.0, 0.0, 11.575]], "sites_fractional": [["Mg", 0.5581, 0.3374, 0.0973], ["N", 0.4769, 0.2403, 0.6573], ["O", 0.1478, 0.0379, 0.8443], ["O", 0.858, 0.1225, 0.4552], ["Si", 0.8119, 0.1926, 0.7805], ["Mg", 0.0474, 0.7399, 0.6914], ["O", 0.7035, 0.797, 0.2482], ["Si", 0.4673, 0.1624, 0.5346], ["Mg", 0.6101, 0.0618, 0.6998], ["Mg", 0.7527, 0.9118, 0.903], ["Si", 0.701, 0.8054, 0.6158], ["O", 0.8999, 0.4759, 0.9797], ["O", 0.3136, 0.6957, 0.4046], ["O", 0.2323, 0.2678, 0.2607], ["Si", 0.2532, 0.8058, 0.3443], ["Mg", 0.4177, 0.1855, 0.2967], ["Mg", 0.7396, 0.6324, 0.2904], ["O", 0.1844, 0.5281, 0.5858], ["Mg", 0.5956, 0.0333, 0.1266], ["Si", 0.27, 0.5653, 0.6911], ["N", 0.8244, 0.2522, 0.9146], ["Si", 0.9921, 0.5682, 0.2662], ["O", 0.0504, 0.3742, 0.8052], ["O", 0.5266, 0.8173, 0.3998], ["O", 0.9776, 0.1037, 0.185], ["Si", 0.8225, 0.4942, 0.0969], ["O", 0.7083, 0.4156, 0.0735], ["Si", 0.9857, 0.7708, 0.4077], ["O", 0.0747, 0.6195, 0.1597], ["O", 0.0665, 0.5127, 0.3713], ["Si", 0.8296, 0.676, 0.8214], ["O", 0.6423, 0.5171, 0.3608], ["O", 0.7355, 0.7984, 0.4767], ["Mg", 0.31, 0.2836, 0.7093], ["O", 0.8298, 0.7684, 0.9247], ["O", 0.9755, 0.3685, 0.5826], ["O", 0.7627, 0.3292, 0.4174], ["O", 0.1833, 0.6449, 0.777], ["O", 0.6007, 0.844, 0.8501], ["Mg", 0.7381, 0.4193, 0.9016], ["Si", 0.4919, 0.9183, 0.8949], ["O", 0.3736, 0.6552, 0.6531], ["N", 0.3029, 0.1876, 0.8636], ["Si", 0.9181, 0.0116, 0.093], ["Mg", 0.8502, 0.2629, 0.5445], ["Mg", 0.8058, 0.9706, 0.4961], ["Si", 0.0544, 0.932, 0.8768], ["Mg", 0.5077, 0.3969, 0.3993], ["Mg", 0.1363, 0.1694, 0.1611], ["Si", 0.7135, 0.4516, 0.4637], ["O", 0.9382, 0.9024, 0.4215], ["O", 0.3188, 0.4074, 0.406], ["Si", 0.3227, 0.3844, 0.2587], ["Si", 0.5955, 0.3289, 0.6679], ["O", 0.9087, 0.466, 0.2088], ["O", 0.7941, 0.737, 0.6932], ["Mg", 0.2074, 0.2657, 0.4379], ["O", 0.1149, 0.7957, 0.3506], ["N", 0.9128, 0.6831, 0.3125], ["Mg", 0.7056, 0.1679, 0.3889], ["Mg", 0.4695, 0.204, 0.9104], ["O", 0.4906, 0.0413, 0.8237], ["N", 0.2826, 0.5041, 0.1912], ["O", 0.2688, 0.6548, 0.0309], ["O", 0.5479, 0.2153, 0.4291], ["Mg", 0.254, 0.744, 0.8946], ["Mg", 0.4695, 0.9738, 0.4021], ["O", 0.4902, 0.9334, 0.0322], ["Mg", 0.2257, 0.5498, 0.4205], ["Mg", 0.4485, 0.7125, 0.5114], ["N", 0.7736, 0.03, 0.0647], ["O", 0.1216, 0.232, 0.9998], ["O", 0.008, 0.7079, 0.5321], ["O", 0.9456, 0.1843, 0.7133], ["Si", 0.4512, 0.4616, 0.8523], ["O", 0.1425, 0.4711, 0.9978], ["Si", 0.7334, 0.148, 0.9784], ["O", 0.0161, 0.9035, 0.7451], ["Mg", 0.8477, 0.7671, 0.1466], ["Mg", 0.4894, 0.7194, 0.7722], ["N", 0.4307, 0.3899, 0.9776], ["Si", 0.2057, 0.1232, 0.9523], ["Si", 0.6579, 0.8511, 0.3653], ["O", 0.775, 0.6211, 0.1228], ["O", 0.5765, 0.3988, 0.7961], ["Mg", 0.2553, 0.3548, 0.9376], ["O", 0.809, 0.5331, 0.5266], ["Mg", 0.0814, 0.0627, 0.6803], ["Mg", 0.9867, 0.5331, 0.5265], ["O", 0.2301, 0.0055, 0.623], ["Mg", 0.1355, 0.8689, 0.1145], ["N", 0.7211, 0.2434, 0.6776], ["Mg", 0.0594, 0.5366, 0.8656], ["O", 0.5869, 0.7233, 0.6282], ["O", 0.4692, 0.0381, 0.2443], ["O", 0.2965, 0.9224, 0.4207], ["O", 0.958, 0.6358, 0.787], ["Mg", 0.9787, 0.0531, 0.3563], ["O", 0.118, 0.8305, 0.9453], ["O", 0.5072, 0.0303, 0.5626], ["Mg", 0.3615, 0.963, 0.1381], ["O", 0.7154, 0.9412, 0.6394], ["O", 0.7445, 0.0729, 0.8334], ["O", 0.4741, 0.5977, 0.8874], ["N", 0.6014, 0.1812, 0.0216], ["Si", 0.1879, 0.5602, 0.0986], ["O", 0.7401, 0.5675, 0.8167], ["O", 0.1246, 0.0927, 0.4329], ["N", 0.2206, 0.0389, 0.071], ["Mg", 0.4071, 0.5523, 0.0553], ["O", 0.6748, 0.9913, 0.3735], ["O", 0.277, 0.8368, 0.2109], ["Mg", 0.3242, 0.0233, 0.7667], ["O", 0.1546, 0.2401, 0.6394], ["Si", 0.0394, 0.3051, 0.6868], ["O", 0.962, 0.8877, 0.1426], ["N", 0.3282, 0.4494, 0.7671], ["Mg", 0.9849, 0.3275, 0.9598], ["O", 0.9633, 0.0057, 0.9547], ["Si", 0.2435, 0.0389, 0.4871], ["Mg", 0.6931, 0.5707, 0.6535], ["N", 0.4594, 0.3412, 0.2385], ["O", 0.3753, 0.854, 0.8398], ["N", 0.339, 0.1478, 0.4635], ["N", 0.6048, 0.4345, 0.5659]]}, "structure_after_r2scan": {"lattice_angstrom": [[11.56, -0.165, -0.016], [-0.165, 11.728, 0.04], [-0.016, 0.04, 11.344]], "sites_fractional": [["Mg", 0.558, 0.3364, 0.0989], ["N", 0.4841, 0.2358, 0.663], ["O", 0.1454, 0.0389, 0.8454], ["O", 0.8541, 0.1233, 0.4507], ["Si", 0.8158, 0.1971, 0.7807], ["Mg", 0.051, 0.7417, 0.6928], ["O", 0.6991, 0.7921, 0.2385], ["Si", 0.4708, 0.1595, 0.5378], ["Mg", 0.6078, 0.0485, 0.7047], ["Mg", 0.7575, 0.9182, 0.8956], ["Si", 0.7007, 0.8028, 0.6137], ["O", 0.9025, 0.4756, 0.9766], ["O", 0.3036, 0.7013, 0.4082], ["O", 0.2285, 0.2688, 0.2674], ["Si", 0.2512, 0.8103, 0.343], ["Mg", 0.4161, 0.1859, 0.2989], ["Mg", 0.7451, 0.6347, 0.2875], ["O", 0.1807, 0.5273, 0.5862], ["Mg", 0.5947, 0.0324, 0.1287], ["Si", 0.2678, 0.5636, 0.6932], ["N", 0.8296, 0.2503, 0.919], ["Si", 0.9927, 0.5745, 0.2648], ["O", 0.0514, 0.3756, 0.8032], ["O", 0.5227, 0.815, 0.3943], ["O", 0.9762, 0.102, 0.185], ["Si", 0.8235, 0.4926, 0.0953], ["O", 0.7118, 0.4092, 0.0732], ["Si", 0.9852, 0.7753, 0.4061], ["O", 0.079, 0.6223, 0.1564], ["O", 0.0674, 0.5185, 0.3694], ["Si", 0.828, 0.6789, 0.8247], ["O", 0.6471, 0.5188, 0.3581], ["O", 0.7323, 0.7968, 0.4712], ["Mg", 0.3155, 0.2833, 0.7081], ["O", 0.8228, 0.7719, 0.9296], ["O", 0.9828, 0.3662, 0.5744], ["O", 0.7631, 0.3317, 0.4118], ["O", 0.1823, 0.6408, 0.7808], ["O", 0.6005, 0.8513, 0.8454], ["Mg", 0.74, 0.4155, 0.8978], ["Si", 0.4901, 0.9164, 0.8965], ["O", 0.3714, 0.655, 0.6542], ["N", 0.3029, 0.1884, 0.8635], ["Si", 0.914, 0.0106, 0.0928], ["Mg", 0.8523, 0.2654, 0.5384], ["Mg", 0.801, 0.9714, 0.4909], ["Si", 0.0534, 0.9314, 0.8781], ["Mg", 0.5085, 0.3982, 0.4043], ["Mg", 0.1366, 0.1678, 0.1652], ["Si", 0.7175, 0.4517, 0.4612], ["O", 0.9355, 0.9027, 0.4256], ["O", 0.3203, 0.4073, 0.4146], ["Si", 0.322, 0.3834, 0.2647], ["Si", 0.6007, 0.3292, 0.6691], ["O", 0.9084, 0.4705, 0.21], ["O", 0.7944, 0.7389, 0.6937], ["Mg", 0.2077, 0.2651, 0.4483], ["O", 0.1114, 0.8117, 0.3415], ["N", 0.9148, 0.6855, 0.3106], ["Mg", 0.7066, 0.1716, 0.379], ["Mg", 0.4707, 0.2052, 0.9075], ["O", 0.4857, 0.0396, 0.8275], ["N", 0.282, 0.5037, 0.2002], ["O", 0.2744, 0.6467, 0.0295], ["O", 0.5519, 0.2104, 0.4296], ["Mg", 0.2493, 0.7441, 0.9], ["Mg", 0.4766, 0.9727, 0.3999], ["O", 0.4905, 0.9286, 0.0363], ["Mg", 0.2276, 0.548, 0.4162], ["Mg", 0.444, 0.7128, 0.51], ["N", 0.7705, 0.0302, 0.0641], ["O", 0.1216, 0.2309, 0.0003], ["O", 0.0141, 0.7111, 0.5307], ["O", 0.9488, 0.1847, 0.7118], ["Si", 0.4538, 0.4614, 0.8532], ["O", 0.1404, 0.4653, 0.0027], ["Si", 0.7331, 0.1492, 0.9804], ["O", 0.0155, 0.9016, 0.744], ["Mg", 0.8351, 0.7683, 0.1201], ["Mg", 0.488, 0.7185, 0.7744], ["N", 0.4304, 0.3891, 0.9801], ["Si", 0.2048, 0.1249, 0.9542], ["Si", 0.6549, 0.8465, 0.3568], ["O", 0.7744, 0.6164, 0.1164], ["O", 0.5786, 0.3989, 0.798], ["Mg", 0.2551, 0.3551, 0.9362], ["O", 0.8143, 0.5304, 0.5293], ["Mg", 0.0793, 0.0616, 0.6761], ["Mg", 0.9941, 0.5343, 0.5271], ["O", 0.2285, 0.0017, 0.6253], ["Mg", 0.1265, 0.8663, 0.126], ["N", 0.7317, 0.2593, 0.6797], ["Mg", 0.0529, 0.5359, 0.8707], ["O", 0.586, 0.7201, 0.6271], ["O", 0.4664, 0.0427, 0.2439], ["O", 0.2983, 0.9265, 0.4182], ["O", 0.9583, 0.6448, 0.7965], ["Mg", 0.9779, 0.052, 0.3574], ["O", 0.1157, 0.8321, 0.9498], ["O", 0.5071, 0.0279, 0.564], ["Mg", 0.359, 0.9651, 0.1366], ["O", 0.7148, 0.9374, 0.6377], ["O", 0.7415, 0.0775, 0.8279], ["O", 0.4816, 0.5948, 0.8882], ["N", 0.6013, 0.1814, 0.0234], ["Si", 0.1904, 0.5566, 0.1017], ["O", 0.741, 0.5683, 0.8192], ["O", 0.1244, 0.0887, 0.4361], ["N", 0.2181, 0.0408, 0.0749], ["Mg", 0.4104, 0.5487, 0.0602], ["O", 0.6718, 0.9862, 0.3634], ["O", 0.2793, 0.8344, 0.2066], ["Mg", 0.3201, 0.0247, 0.7711], ["O", 0.1575, 0.2416, 0.6369], ["Si", 0.0429, 0.3053, 0.6836], ["O", 0.953, 0.8879, 0.1434], ["N", 0.3296, 0.4487, 0.766], ["Mg", 0.99, 0.3295, 0.965], ["O", 0.9567, 0.0008, 0.9508], ["Si", 0.245, 0.0382, 0.488], ["Mg", 0.6928, 0.5694, 0.6525], ["N", 0.4576, 0.3421, 0.2422], ["O", 0.3741, 0.8487, 0.8424], ["N", 0.3396, 0.1495, 0.4692], ["N", 0.6065, 0.4326, 0.5635]]}, "run_times": ["r²SCAN and HSE06 on the channel's crystal in our DFT code (8 atoms): 40 s on 16 vCPUs (AMD EPYC).", "melt, quench and vibrations of the glass with PET-MAD, 6 runs (125 atoms): 2,626 to 3,524 s each on 4 vCPUs (AMD EPYC).", "r²SCAN relaxation of the glass in our DFT code, 6 runs (125 atoms): 134 to 455 s each on 16 vCPUs (AMD EPYC, Intel Xeon).", "levels of the glass in our DFT code, once with HSE06 and twice with dielectric-dependent PBE0, 6 runs (125 atoms): 234 to 472 s each on 16 vCPUs (AMD EPYC, Intel Xeon).", "melt and quench of the insulator on the channel with PET-MAD, 10 runs (250 atoms): 728 to 2,242 s each on 16 vCPUs (AMD EPYC, Intel Xeon).", "r²SCAN relaxation of the stack in our DFT code, 10 runs (250 atoms): 148 to 385 s each on 16 vCPUs (AMD EPYC, Intel Xeon)."]}